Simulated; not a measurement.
{"formula": "GaAs", "space_group": "F-43m", "property": "the electronic and static permittivities, Born charges and optical vibrations at Γ", "method": {"name": "the dielectric response, starting from the crystal as relaxed in RPBE", "program": "our DFT code", "as_run": ["Our DFT code calculated the response to a field and the vibrations at Γ by perturbation theory in RPBE, for the relaxed crystal. The k-mesh may be coarse for the vibrations. It wasn't refined further, since a small error in their forces would change the static permittivity by under 4%."], "in_general": "Perturbation theory gives the electronic permittivity and, except in most magnets, the Born charges. Where it can't take the ground state's functional, another stands in. Harmonic vibrations give the ions' part. Against measurements, r²SCAN's electronic permittivity was typically 5% off (HSE06's 2%), at worst 31% high or 66% low, and the top frequency 3%. Across 120 crystals, r²SCAN's static permittivity was typically 4% off below 20, and 21% above. Our DFT code gives the electrons' response and force constants. A repeat uses VASP. Our own scripts take slopes where runs give only forces or Berry phases, impose symmetry and sum rules, find the modes, and apply Gonze and Lee's formulas.", "caveats": ["In our tests r²SCAN's ε∞ was 7% above measurement in GaAs, but 29% in Cu₂O, whose band edge has d states."]}, "notes": ["Our DFT code calculated the response to a field and the vibrations at Γ by perturbation theory in RPBE, for the relaxed crystal. The k-mesh may be coarse for the vibrations. It wasn't refined further, since a small error in their forces would change the static permittivity by under 4%."], "caution": "Some of these results are doubtful; see the notes after them.", "values": {"electronic_permittivity": null, "static_permittivity": null, "refractive_index": null, "birefringence": null, "lowest_optical_vibration_at_Γ_in_cm⁻¹": null, "highest_vibration_at_Γ_without_the_longitudinal_shift_in_cm⁻¹": null, "highest_vibration_at_Γ_with_the_longitudinal_shift_in_cm⁻¹": null}, "structure": {"cell": {"a": 5.805}, "sites": [["Ga", "4a", 0, 0, 0], ["As", "4c", 0.25, 0.25, 0.25]], "relaxed_in": "RPBE", "starting_structure": "a measured one from the Crystallography Open Database"}, "notes_on_the_results": {"notes": ["This tool's values are printed only as calculated, and are too unsure to count as results. In RPBE the gap is only 0.06 eV, which is under the limit that we set for relying on the response to a field.", "Electronic permittivity ε∞, with the ions held: 17.25. Well below the gap and above the vibrations, the mean gives a refractive index of 4.154. In RPBE, whose gaps are usually too narrow, the least direct gap is only 0.06 eV, so the index and the figures that follow from it may be too large. In our tests r²SCAN's ε∞ was 7% above measurement in GaAs, but 29% in Cu₂O, whose band edge has d states.", "Born charges in e, as means over directions: Ga +2.28, As −2.28.", "Static permittivity, with the ions free and the cell held: 19.7. The ions' part comes from the vibration at 245 cm⁻¹, whose kinetic energy is 52% Ga and 48% As.", "Optical vibrations at Γ, without the longitudinal shift, in cm⁻¹: 245* (×3). Those marked * are infrared-active. With the field that a long polar wave brings, the highest frequency in any direction is 262 cm⁻¹."], "on_the_method": {"caveats": ["This tool's values are printed only as calculated, and are too unsure to count as results.", "In RPBE, whose gaps are usually too narrow, the least direct gap is only 0.06 eV, so the index and the figures that follow from it may be too large."]}}, "run_times": {"this_calculation": ["Our DFT code, RPBE DFPT Γ-point phonons, permittivity and Born charges with their ground state (2 atoms, 9×9×9 k-mesh, 12×12×12 non-uniform k-mesh for the field's response in a reduced basis): 29 s on 4 vCPUs (Intel Xeon)."]}}